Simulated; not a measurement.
{"formula": "V4As3", "space_group": "C2/m", "property": "relaxed structure and formation energy", "method": {"name": "r²SCAN", "program": "dft", "known_error": "On magnetic metals in our tests, it missed measured formation enthalpies by 0.08 eV per atom and volumes by 2% on average. Its competing phases and elements may have used any of our builds. Put on one zero, their energies agreed within 0.13 meV per atom in nine of ten, but about one magnetic run in fifty ended in another state."}, "notes": ["A learned potential took the relaxation's first steps, and DFT finished it. No distortion of lower symmetry was looked for, except any that an order of spins or orbitals brings, so the crystal may be unstable against one.", "The hull is built from a list of measured and predicted phases of these elements, in the same method. Most of those were relaxed by a learned potential and then loosely by DFT, which in a few left the potential's cell as it was.", "In our tests the cohesive energies of 22 transition metals missed by 0.4 eV per atom on average, and a compound carries its elements' errors in proportion.", "The states at the Fermi level are averaged over about 0.1 eV.", "A label such as V1 counts that element's sites, in the structure's order.", "The formation energy is relative to bcc V and black As (not its usual form).", "r²SCAN can give a metal moments that are too large, or that the real one lacks, and can choose the wrong order.", "r²SCAN's large moments on V made several metals' volumes over 5% too large in our tests."], "values": {"formation_energy_eV_per_atom": -0.629, "energy_above_hull_meV_per_atom": 0, "cohesive_energy_eV_per_atom": 4.53, "band_gap_eV": 0.0, "states_at_fermi_level_per_eV_per_atom": 0.42, "unenhanced_sommerfeld_coefficient_mJ_per_K2_per_mol_of_atoms": 1.0, "density_g_per_cm3": 6.54, "volume_Å3_per_atom": 15.53, "magnetic_order": "antiferromagnetic", "kind_of_order_is_decided_in_this_method": true, "net_moment_μB_per_formula_unit": 0.0, "dimensions_of_bonding": 3, "is_polar": false, "nearest_neighbours_Å": {"V–As": 2.49}, "neighbours": {"V1 and V3": "6 As at 2.49 to 2.61 Å and 2 V at 2.99 to 3.17 Å [VAs₆ octahedron, angles 80 to 98°]", "V2": "4 As (2 at 2.57 and 2 at 2.68 Å) and 8 V (4 at 2.69 and 4 at 2.85 Å)", "V4": "5 As (2 at 2.52, 1 at 2.57 and 2 at 2.59 Å) and 6 V (2 at 2.85, 2 at 3.11 and 2 at 3.16 Å)", "V5": "5 As (2 at 2.50, 1 at 2.51 and 2 at 2.53 Å) and 5 V (2 at 2.69, 1 at 2.99 and 2 at 3.11 Å)", "As1": "7 V at 2.49 to 2.57 Å", "As2": "8 V at 2.53 to 2.68 Å", "As3": "6 V at 2.51 to 2.59 Å"}, "lowest_mixture_of_other_formulas": [{"formula": "V3As2", "space_group": "P4/m", "share_of_atoms": 0.714, "formation_energy_eV_per_atom": -0.612, "structure_is_from": "the Materials Project"}, {"formula": "VAs", "space_group": "Cmcm", "share_of_atoms": 0.286, "formation_energy_eV_per_atom": -0.658, "structure_is_from": "the Materials Project"}], "energy_above_that_mixture_meV_per_atom": -4}, "measured": ["Measured at an unlisted temperature: a = 13.725 Å, b = 3.393 Å, c = 9.230 Å and β = 100.52° (Acta Chemica Scandinavica A 28, 771, 1974; COD 1527137). The relaxed volume is 2.9% larger. In the measured cell, the relaxed fractional coordinates put every atom within 0.15 Å of its measured place.", "Measured: volume 15.09 Å³/atom (diffraction)."], "structure": {"cell": {"a": 13.839, "b": 3.375, "c": 9.47, "beta": 100.52}, "sites": [["V", "2a", 0, 0, 0], ["V", "2c", 0, 0, 0.5], ["V", "4i", 0.2217, 0, 0.1614], ["V", "4i", 0.3457, 0, 0.5575], ["V", "4i", 0.4374, 0, 0.2814], ["As", "4i", 0.0686, 0, 0.2652], ["As", "4i", 0.1834, 0, 0.6527], ["As", "4i", 0.3643, 0, 0.0187]], "relaxed_in": "r²SCAN", "before_relaxation": {"source": "a measured one from the Crystallography Open Database", "space_group": "C2/m", "cell": {"a": 13.725, "b": 3.393, "c": 9.23, "beta": 100.52}, "sites": [["V", "2a", 0, 0, 0], ["V", "2c", 0, 0, 0.5], ["V", "4i", 0.2251, 0, 0.1775], ["V", "4i", 0.342, 0, 0.5556], ["V", "4i", 0.4382, 0, 0.2731], ["As", "4i", 0.0695, 0, 0.2662], ["As", "4i", 0.1788, 0, 0.6517], ["As", "4i", 0.3592, 0, 0.0104]]}}, "notes_on_the_results": {"notes": ["Through its 4 to 6 As, each V shares faces with 0 to 2 V, edges with 6 to 11 V, and corners with 10 to 15 V (V–As–V 123 to 158°).", "Another structure of this formula, one from the Materials Project in space group Cmcm, lies 23 meV per atom above the crystal.", "The relaxed crystal is itself among the listed phases, one from the Materials Project, and the Materials Project or the COD lists a sample in its space group."]}, "run_times": {"relaxation_and_ground_state": ["r²SCAN single point (14 atoms, 60 k-points, spin-polarised): 74 s on 4 vCPUs (AMD EPYC).", "r²SCAN single point, 33 runs (spin-polarised, light settings): from 30 s to 5.6 min (both of those: 14 atoms, 240 k-points) on 16 vCPUs (AMD EPYC), summing to 76 min.", "r²SCAN relaxation, 3 runs (spin-polarised): from 37 s (14 atoms, 192 k-points, 7 steps) to 66 s (28 atoms, 100 k-points, 6 steps) on 16 vCPUs (AMD EPYC), summing to 2.4 min.", "r²SCAN single point, 30 runs: from 8 s (14 atoms, 240 k-points, light settings) to 54 s (28 atoms, 216 k-points, spin-polarised) on 16 vCPUs (AMD EPYC), summing to 13 min.", "r²SCAN single point with band energies (28 atoms, 216 k-points, bands at 162 k-points, spin-polarised): 2.0 min on 16 vCPUs (AMD EPYC).", "Together these used 25 vCPU-hours."]}}